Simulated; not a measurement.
{"formula": "Ir", "space_group": "Fm-3m", "property": "sound speeds, the Debye temperature, and rough estimates of the thermal conductivity", "method": {"name": "Christoffel's equation for sound, starting from the crystal as relaxed in rev-vdW-DF2", "program": "VASP 6.6.1", "run_in": "rev-vdW-DF2", "by_quantity": ["Debye temperature, longitudinal speed of sound, transverse speed of sound: rev-vdW-DF2, from the elastic constants"], "in_general": "The elastic constants, from strained cells in the ground state's own method, give the speeds and the Debye temperature. Cahill's model gives the conductivity of a glass, and Slack's formula a rough one for the crystal, with no scattering calculated and the anharmonicity guessed from Poisson's ratio. In our test on 51 measured crystals, with r²SCAN's elastic constants, Slack's was typically off by a factor of 2.6, either way. The ground state's own program gives the stresses. Our own scripts fit the elastic constants to them, and apply the published formulas."}, "values": {"longitudinal_sound_speed_of_a_polycrystal_in_km/s": 5.47, "shear_sound_speed_of_a_polycrystal_in_km/s": 3.2, "Debye_mean_of_the_sound_speeds_in_km/s": 3.53, "highest_sound_speed_in_any_direction_in_km/s": 5.68, "lowest_sound_speed_in_any_direction_in_km/s": 2.85, "acoustic_impedance_of_a_polycrystal_in_MRayl": 122.0, "Debye_temperature_from_the_elastic_constants_in_K": 433, "least_lattice_thermal_conductivity_at_300_K_by_Cahill's_model_in_W/(m_K)": 0.99, "lattice_thermal_conductivity_at_300_K_by_Slack's_formula_in_W/(m_K)": null}, "structure": {"cell": {"a": 3.855}, "sites": [["Ir", "4a", 0, 0, 0]], "relaxed_in": "rev-vdW-DF2", "starting_structure": "a measured one from the Crystallography Open Database"}, "notes_on_the_results": {"notes": ["Sound, from the elastic constants by VASP's rev-vdW-DF2: in a polycrystal 5.47 km/s lengthwise and 3.20 in shear, from a bulk modulus of 364 GPa, a shear modulus of 228 GPa and a density of 22.28 g/cm³. Its acoustic impedance is 122.0 MRayl.", "The three waves' speeds in km/s are 5.21, 3.45 and 3.45 along a. Over all directions they range from 2.85 to 5.68.", "Debye temperature: 433 K, from a mean speed of 3.53 km/s, which is over the single crystal's directions and weights the slowest waves most.", "Cahill's model gives 0.99 W/(m K) at 300 K for the conductivity that its lattice would have as a glass, which is roughly the least that it could have.", "In rev-vdW-DF2 it is a metal, whose electrons carry and scatter heat, so Slack's estimate is left out."]}, "run_times": {"this_calculation": ["The learned potential PET-OMat, finite-difference Hessian to precondition DFT's relaxation, 2 runs (1 atom): 1 s each on 4 vCPUs (AMD EPYC).", "VASP, rev-vdW-DF2 relaxation in a fixed cell for the elastic constants, 2 runs (1 atom, 30×30×30 k-mesh, 1 step): 94 s to 1.7 min each on 16 vCPUs (AMD EPYC).", "Together these used 53 vCPU-minutes."]}}